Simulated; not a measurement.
{"formula": "RbLi2Br2Cl", "space_group": "Cmcm", "property": "Bader charges", "method": {"name": "r²SCAN+rVV10, with Bader's analysis of the density", "program": "our DFT code", "known_error": "In our tests on over 100 crystals, our DFT code's and VASP's mean charges of an element differed by 0.01 e in the median, and by about 0.3 e at most, in perchlorates, where our DFT code's match a calculation with all the electrons."}, "notes": ["A Bader charge is not an oxidation state: in a salt it's usually smaller, and in an alloy it also counts how the atoms share the space.", "Our own script averages the atoms' charges, and gives any maximum of the density on a bond between two like atoms of a non-metal or metalloid to those atoms.", "The remaining notes are on the crystal's structure and ground state.", "The gap of a halide in r²SCAN+rVV10 is typically 25 to 35% too narrow, by our tests."], "structure": {"cell": {"a": 9.681, "b": 11.465, "c": 5.817}, "sites": [["Rb", "4c", 0, 0.1758, 0.25], ["Li", "8e", 0.3452, 0, 0], ["Br", "8g", 0.2075, 0.8756, 0.25], ["Cl", "4c", 0, 0.5969, 0.25]], "relaxed_in": "r²SCAN+rVV10", "starting_structure": "a calculated one from the Alexandria database"}, "values": {"mean_charges_e": {"Rb": 0.87, "Li": 0.89, "Br": -0.87, "Cl": -0.91}, "mean_basin_volumes_Å3": {"Rb": 30.5, "Li": 3.5, "Br": 44.2, "Cl": 35.5}}, "ground_state": {"method": "r²SCAN+rVV10", "program": "our DFT code", "energy_above_hull_meV_per_atom": 40, "magnetic_order": "none"}, "run_times": {"this_property": ["Our DFT code, r²SCAN+rVV10 single point with Bader charges (12 atoms, 120 k-points): 25 s on 4 vCPUs (Intel Xeon)."]}}